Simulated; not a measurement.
{"formula": "SrCd2Sb2", "space_group": "P-3m1", "property": "relaxed structure and ground state", "method": {"name": "BEEF-vdW", "program": "VASP 6.6.1", "in_general": "The crystal is relaxed with density functional theory in VASP, a plane-wave PAW code, using BEEF-vdW, a nonlocal van der Waals functional that was trained on molecules, solids and surfaces, with spin. DFT starts from a learned potential's guess (PET-MAD or PET-OMat) where that lies near the starting structure, and from the starting structure too where the guess goes far. A few collinear magnetic orders are tried wherever a moment survives, and the relaxation keeps the starting symmetry unless such an order lowers it. All this is at 0 K, for perfectly ordered crystals, without zero-point energy, spin–orbit coupling or a Hubbard U. VASP gives the energies, forces and stresses, and our own optimiser moves the atoms and the cell, with the stress corrected for the finite cutoff."}, "values": {"volume_Å3_per_atom": 32.3, "density_g_per_cm3": 5.72, "formation_energy_eV_per_atom": -0.515, "band_gap_eV": 0.0, "magnetic_order": "none"}, "structure": {"cell": {"a": 4.842, "c": 7.954}, "sites": [["Sr", "1a", 0, 0, 0], ["Cd", "2d", "1/3", "2/3", 0.369], ["Sb", "2d", "1/3", "2/3", 0.7513]], "relaxed_in": "BEEF-vdW", "starting_structure": "a measured one from the Crystallography Open Database", "before_relaxation": {"space_group": "P-3m1", "cell": {"a": 4.709, "c": 7.822}, "sites": [["Sr", "1a", 0, 0, 0], ["Cd", "2d", "1/3", "2/3", 0.3692], ["Sb", "2d", "1/3", "2/3", 0.7492]]}}, "measured": ["Measured at an unlisted temperature: a = 4.709 Å and c = 7.822 Å (Zeitschrift für Naturforschung B 33, 382, 1978; COD 7221362). The relaxed volume is 7.5% larger. In the measured cell, the relaxed fractional coordinates put every atom within 0.02 Å of its measured place."], "notes_on_the_results": {"notes": ["Relaxed SrCd₂Sb₂: space group P-3m1, 5 atoms in the primitive cell, 32.30 Å³ per atom, 5.72 g/cm³", "Neighbours: Sr has 6 Sb at 3.42 Å [octahedron]. Cd has 4 Sb (3 at 2.95 and 1 at 3.04 Å) and 3 Cd at 3.49 Å. Sb has 4 Cd (3 at 2.95 and 1 at 3.04 Å) and 3 Sr at 3.42 Å.", "Formation energy: −0.515 eV per atom, from fcc Sr (space group Fm-3m), hcp Cd (space group P6_3/mmc) and rhombohedral Sb (space group R-3m).", "Magnetism: no moments. No lower state came from starting with parallel spins.", "Band gap (BEEF-vdW): none, as the valence and conduction bands overlap, by at least 0.07 eV. The density of states at the Fermi level, averaged over about 0.1 eV, is under 0.02 per eV per atom."]}, "run_times": {"this_calculation": ["VASP, BEEF-vdW single point, 4 runs (5 atoms): from 31 s (196 k-points, light settings) to 81 s (36 k-points, spin-polarised, light settings) on 16 vCPUs (AMD EPYC), summing to 3.9 min.", "The learned potential PET-OMat, finite-difference Hessian to precondition DFT's relaxation, 2 runs (5 atoms): 8 to 10 s each on 4 vCPUs (AMD EPYC).", "VASP, BEEF-vdW relaxation, 2 runs (5 atoms, 3 steps): 1.8 min (144 k-points) and 2.6 min (75 k-points) on 16 vCPUs (AMD EPYC).", "VASP, BEEF-vdW single point with band energies (5 atoms, 320 k-points, bands at 453 k-points): 9.3 min on 16 vCPUs (AMD EPYC).", "Together these used 4.7 vCPU-hours."]}}